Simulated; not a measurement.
{"material": "amorphous Sn₆₁Al₂₃Ge₁₆ oxide", "family": "amorphous oxide semiconductors", "design": {"base": "Sn", "second": "Ge", "second_percent": 16, "third": "Al", "third_percent": 23, "fourth": null, "fourth_percent": 0}, "nominal_atomic_percent": {"Al": 7.97, "Ge": 5.55, "O": 65.34, "Sn": 21.14}, "method": "One cell of this glass, which learned potentials quenched from the melt and DFT then relaxed. One cell's values scatter about the glass's. Springs kept the hot anions from pairing. So fast a quench leaves more disorder than a real glass has, and the composition may really crystallise or unmix. VASP then calculated the cells in r²SCAN+rVV10 at one k-point, without spin. A cell counts as relaxed if no force is over 0.15 eV/Å. A learned potential proposes how the ions follow a strain or a field, and directions in which it slides are pinned. That can leave one cell's modulus a fifth too high. The moduli are Voigt's averages, an upper bound. Neighbours are counted within 1.32 times the cation's usual distance to its three nearest anions, and their means are over the cations. The mean bond length averages each kind of bond's median. The formation energy is from the elements' crystals and molecules, whose runs had their own cutoff and k-meshes, with no correction. The electrons' responses are plain r²SCAN's. The spectrum is of independent electrons on a finer mesh, with the empty bands raised by HSE06's shift. Tauc's line is fitted where α is 30,000 to 200,000 per cm, and no gap is given where it ends well below the cells' lowest transitions. The index is at 633 nm, from ε∞ in a finite field, with that spectrum's dispersion.", "check_against_measurements": {"summary": "Against measurements on dense films and bulk glasses of oxides and oxynitrides, this method's mean error, and its root-mean-square error in a change, were: density 1% low and 5% (45 cases); Young's modulus 18% low and 21% (29 cases); index 1% high and 3% (34 cases); dielectric constant κ 3% low and 37% (76 cases); Tauc gap 13% low and 23% (31 cases, and 1 with no value). Over amorphous materials of all sorts, they were 1% high and 2% for 50 bond lengths, and 1% high and 13% for 53 coordination numbers. No formation energy or thermal conductivity was compared.", "properties": {"density": {"bar": "met", "least_change_taken_as_resolved": "12%"}, "Young's modulus": {"bar": "missed, with an error in a change of 21% (23% among films), against a bar of 11% and 64% for predicting no change", "least_change_taken_as_resolved": "26%"}, "refractive index": {"bar": "missed, with an error in a change of 4.1% among films, against a bar of 3.5% and 19% for predicting no change", "least_change_taken_as_resolved": "7%"}, "dielectric constant κ": {"bar": "missed, with an error in a change of 37% (45% among films), against a bar of 15% and 90% for predicting no change", "least_change_taken_as_resolved": "57%"}, "mean bond length": {"bar": "missed, with an error in a change of 2.7% among films, against a bar of 2% and 22% for predicting no change", "least_change_taken_as_resolved": "4%"}, "mean coordination number": {"bar": "missed, with an error in a change of 13% (15% among films), against a bar of 10% and 69% for predicting no change", "least_change_taken_as_resolved": "17%"}}}, "atoms_in_the_cell": {"Al": 8, "Ge": 6, "O": 66, "Sn": 21}, "density_g_per_cm3": 5.717, "youngs_modulus_gpa": 145.634, "mean_coordination": 5.6, "mean_bond_length_angstrom": 1.989, "formation_energy_ev_per_atom": -2.029, "bulk_modulus_gpa": 119.499, "shear_modulus_gpa": 56.148, "failures": [], "structure_from_the_learned_potential": {"cubic_cell_side_angstrom": 10.703, "positions_angstrom": {"Al": [[6.95, 4.646, 9.254], [2.063, 5.581, 2.822], [10.596, 3.496, 1.452], [6.495, 10.572, 6.168], [5.915, 1.837, 3.525], [0.921, 5.103, 7.316], [2.51, 8.306, 2.128], [5.985, 7.999, 7.243]], "Ge": [[0.936, 0.485, 1.066], [6.603, 7.027, 4.277], [8.977, 9.73, 6.972], [9.074, 2.343, 9.411], [7.298, 3.281, 6.354], [0.225, 9.132, 9.434]], "O": [[1.605, 8.322, 5.663], [0.292, 7.464, 10.145], [9.622, 8.246, 6.286], [9.236, 9.149, 8.767], [10.702, 2.198, 8.747], [2.523, 6.606, 1.377], [4.608, 6.884, 6.946], [10.114, 6.247, 4.964], [1.722, 1.532, 6.658], [2.099, 10.067, 1.909], [2.906, 4.347, 10.678], [6.321, 3.608, 7.803], [3.318, 10.631, 5.557], [9.247, 2.555, 0.463], [8.415, 2.078, 6.941], [0.224, 10.218, 4.684], [3.118, 6.827, 9.338], [10.31, 5.971, 8.074], [4.797, 0.42, 2.497], [5.976, 0.505, 4.646], [10.55, 1.111, 2.322], [10.314, 0.147, 7.149], [3.918, 3.947, 6.401], [7.863, 6.595, 3.147], [2.274, 0.47, 10.339], [3.506, 8.302, 3.692], [4.043, 2.144, 0.383], [5.396, 9.122, 5.971], [0.333, 3.991, 6.133], [0.006, 4.961, 0.226], [7.785, 1.063, 9.346], [8.366, 4.603, 5.769], [5.897, 8.178, 9.11], [4.062, 2.286, 4.347], [1.476, 9.331, 8.259], [7.733, 5.074, 0.257], [7.221, 9.59, 7.586], [6.295, 3.202, 10.412], [7.079, 9.828, 1.003], [5.613, 1.133, 7.078], [10.534, 10.219, 0.054], [3.454, 4.372, 2.59], [6.326, 3.178, 4.909], [3.772, 2.238, 8.424], [5.157, 6.098, 4.439], [5.406, 0.041, 9.854], [5.295, 5.965, 1.185], [7.753, 6.246, 8.437], [5.877, 3.32, 2.394], [1.116, 2.369, 0.726], [2.221, 6.152, 6.948], [1.871, 4.297, 8.579], [9.914, 2.242, 4.709], [9.146, 3.984, 2.54], [2.631, 5.596, 4.492], [0.775, 4.363, 2.857], [6.255, 8.561, 3.437], [7.148, 7.197, 5.985], [9.218, 9.163, 3.14], [5.243, 5.359, 9.291], [7.656, 1.562, 2.85], [3.967, 8.708, 0.854], [8.209, 10.476, 5.499], [1.091, 7.435, 2.985], [8.617, 3.931, 8.887], [8.332, 7.747, 0.134]], "Sn": [[4.601, 4.06, 0.985], [10.637, 8.204, 4.381], [1.679, 5.942, 10.385], [1.478, 10.194, 6.382], [7.324, 9.614, 9.768], [4.764, 7.166, 10.451], [10.025, 4.297, 4.323], [8.871, 6.347, 6.703], [3.757, 1.83, 6.321], [2.337, 2.522, 9.838], [9.277, 0.529, 3.731], [5.737, 1.823, 8.997], [4.02, 0.065, 0.688], [3.753, 5.282, 7.957], [3.215, 7.187, 5.477], [4.326, 4.268, 4.397], [7.822, 8.296, 2.002], [4.666, 9.851, 4.086], [7.65, 3.279, 1.455], [9.214, 6.096, 9.991], [10.448, 2.132, 6.691]]}}, "structure_relaxed_by_dft": {"cubic_cell_side_angstrom": 10.686, "positions_angstrom": {"Al": [[6.946, 4.634, 9.244], [2.048, 5.583, 2.813], [10.581, 3.494, 1.455], [6.476, 10.553, 6.152], [5.891, 1.835, 3.518], [0.926, 5.107, 7.298], [2.503, 8.292, 2.117], [5.974, 7.994, 7.24]], "Ge": [[0.93, 0.492, 1.074], [6.603, 7.009, 4.279], [8.958, 9.719, 6.963], [9.069, 2.324, 9.404], [7.281, 3.266, 6.35], [0.232, 9.124, 9.416]], "O": [[1.615, 8.309, 5.645], [0.306, 7.458, 10.125], [9.605, 8.232, 6.28], [9.218, 9.133, 8.752], [0.025, 2.198, 8.746], [2.515, 6.597, 1.364], [4.617, 6.863, 6.943], [10.102, 6.235, 4.962], [1.723, 1.536, 6.632], [2.09, 10.053, 1.913], [2.89, 4.334, 10.652], [6.305, 3.608, 7.798], [3.315, 10.611, 5.544], [9.235, 2.554, 0.473], [8.41, 2.07, 6.946], [0.223, 10.2, 4.68], [3.124, 6.812, 9.32], [10.297, 5.963, 8.065], [4.788, 0.424, 2.48], [5.961, 0.5, 4.63], [10.519, 1.116, 2.325], [10.303, 0.153, 7.14], [3.917, 3.943, 6.374], [7.87, 6.575, 3.154], [2.262, 0.463, 10.311], [3.5, 8.275, 3.676], [4.041, 2.14, 0.351], [5.375, 9.099, 5.955], [0.341, 3.989, 6.121], [0.005, 4.951, 0.232], [7.777, 1.046, 9.336], [8.345, 4.599, 5.768], [5.897, 8.163, 9.101], [4.053, 2.279, 4.327], [1.488, 9.322, 8.237], [7.725, 5.062, 0.263], [7.197, 9.576, 7.568], [6.297, 3.186, 10.399], [7.035, 9.793, 1.0], [5.613, 1.146, 7.059], [10.508, 10.209, 0.056], [3.435, 4.363, 2.571], [6.316, 3.174, 4.896], [3.756, 2.239, 8.398], [5.159, 6.074, 4.449], [5.391, 0.033, 9.825], [5.295, 5.96, 1.201], [7.742, 6.228, 8.438], [5.853, 3.322, 2.397], [1.119, 2.367, 0.736], [2.228, 6.15, 6.935], [1.867, 4.285, 8.552], [9.881, 2.242, 4.709], [9.124, 3.989, 2.542], [2.633, 5.595, 4.476], [0.771, 4.354, 2.858], [6.241, 8.539, 3.431], [7.141, 7.194, 5.989], [9.2, 9.142, 3.135], [5.236, 5.336, 9.298], [7.631, 1.559, 2.836], [3.953, 8.698, 0.85], [8.19, 10.459, 5.485], [1.085, 7.418, 2.974], [8.611, 3.917, 8.877], [8.338, 7.734, 0.146]], "Sn": [[4.588, 4.056, 0.97], [10.618, 8.183, 4.376], [1.676, 5.931, 10.356], [1.477, 10.177, 6.362], [7.317, 9.612, 9.747], [4.764, 7.157, 10.442], [10.0, 4.292, 4.322], [8.857, 6.339, 6.7], [3.75, 1.833, 6.303], [2.3, 2.514, 9.797], [9.249, 0.527, 3.729], [5.71, 1.823, 8.988], [4.01, 0.071, 0.675], [3.762, 5.263, 7.941], [3.229, 7.176, 5.473], [4.314, 4.261, 4.37], [7.804, 8.272, 1.998], [4.65, 9.834, 4.063], [7.633, 3.273, 1.462], [9.202, 6.084, 9.983], [10.439, 2.133, 6.683]]}}, "run_times": ["melt and quench on the learned potential PET-MAD-S 1.6 (with VASP's single points, to correct its pressure), 6 runs (98 to 101 atoms): 2,113 to 5,078 s each on 16 vCPUs (AMD EPYC, Intel Xeon).", "r²SCAN+rVV10 relaxation in VASP, 6 runs (98 to 101 atoms): 427 to 757 s each on 16 vCPUs (AMD EPYC, Intel Xeon).", "r²SCAN response to a field in VASP, 4 runs (98 to 101 atoms): 1,243 to 2,356 s each on 16 vCPUs (AMD EPYC).", "r²SCAN+rVV10 force constants in VASP, 4 runs (98 to 101 atoms): 852 to 1,578 s each on 16 vCPUs (AMD EPYC, Intel Xeon).", "r²SCAN+rVV10 elastic constants in VASP, 5 runs (98 to 101 atoms): 1,865 to 3,131 s each on 16 vCPUs (AMD EPYC, Intel Xeon).", "HSE06 levels in VASP, 4 runs (98 to 101 atoms): 223 to 267 s each on 16 vCPUs (AMD EPYC).", "r²SCAN optical spectrum in VASP, 4 runs (98 to 101 atoms): 931 to 2,336 s each on 16 vCPUs (AMD EPYC, Intel Xeon).", "r²SCAN+rVV10 elastic constants in VASP, with no result: 2,192 s on 16 vCPUs (AMD EPYC)."]}